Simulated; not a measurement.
{"formula": "BiSbTe3", "space_group": "R3m", "property": "point defect", "of": {"defect": "Sb on Bi's site"}, "method": {"name": "r²SCAN+rVV10 supercell at one k-point, searched from several starting structures in PBEsol, corrected for its size, and set against HSE06's band edges", "program": "VASP 6.6.1, with our DFT code for the band edges and the permittivity, and pydefect 0.10.1 for the correction", "known_error": "This sort of defect wasn't checked systematically, but donors' levels deeper than 0.1 eV were 0.4 eV from measured ones on average, and anion vacancies' 0.6 eV; formation energies were 0.5 eV off for Schottky and Frenkel pairs, nearly all in halides, and a like calculation of neutral oxygen vacancies was 0.8 eV off."}, "notes": ["An electron that might trap itself beside it wasn't sought. Only the nearest neighbours are listed, so longer bonds may be left out.", "The remaining notes are on the crystal's structure and ground state.", "Without spin–orbit coupling, the gap in r²SCAN+rVV10 of a compound of Pb, Bi or Po can be far wider than the real one, as it is in PbTe and Bi₂Te₃.", "With spin–orbit coupling a gap in r²SCAN+rVV10 is usually too narrow, so it needn't be nearer the real one than the gap without."], "caution": "Some of these results are doubtful; see the notes after them.", "structure": {"cell": {"a": 4.338, "c": 31.251}, "sites": [["Bi", "3a", 0, 0, 0], ["Sb", "3a", 0, 0, 0.2046], ["Te", "3a", 0, 0, 0.3893], ["Te", "3a", 0, 0, 0.6006], ["Te", "3a", 0, 0, 0.8181]], "relaxed_in": "r²SCAN+rVV10", "starting_structure": "a calculated one from the Materials Project"}, "values": {"host_band_gap_eV": 0.64, "stable_charges": [0], "transition_levels": [], "formation_energy_with_fermi_level_at_valence_band_top_eV": {"0": -0.01}, "formation_energy_with_fermi_level_in_mid_gap_eV": -0.01, "growth_for_these_energies": {"favours_the_defect": "most", "chemical_potentials_from_elements_at_0_K_eV": {"Sb": 0.0, "Bi": -0.34}, "in_equilibrium_with": ["solid BiSb₃Te₆ from the Materials Project"]}}, "ground_state": {"method": "r²SCAN+rVV10", "program": "our DFT code", "energy_above_hull_meV_per_atom": 2, "magnetic_order": "none"}, "notes_on_the_results": {"notes": ["Charges from +2 to −2 were calculated, in a supercell of 50 atoms whose images lie 11.5 Å apart. There, at one mean-value k-point, away from Γ, VASP relaxed 13 defect structures with PBEsol, and then, with r²SCAN+rVV10, the best at each charge that the defect held. A relaxation stops, often at its first step in the second functional, once it is predicted to gain under 4 meV more in the first or 8 meV in the second, and that gain is counted. One that runs out of steps may have up to 50 meV left. The size correction (after Kumagai and Oba) uses a static permittivity of 23 to 150 by axis, from our DFT code's perturbation theory with r²SCAN. That functional gives this crystal a direct gap of only 0.51 eV, so the permittivity is a rough one, from a coarse k-mesh that avoids the points of high symmetry.", "Aligned by the mean electrostatic potential, HSE06's valence-band top lies 0.14 eV below r²SCAN+rVV10's, and its conduction-band bottom 0.03 eV above r²SCAN+rVV10's, whose gap is 0.47 eV with the supercell's settings. Spin–orbit coupling is left out, and may narrow that gap by up to about 1 eV. Unless it is said below, a deep level stays put while those edges move, so its depth changes by that edge's shift.", "The defect is neutral at every Fermi level, with no level in the gap.", "At a charge of 0, it has 6 Te at 2.96 to 3.22 Å, where Bi had 6 Te at 3.05 to 3.25 Å.", "These energies put the crystal 2 meV per atom above its competing phases of other formulas, which is within the functional's error, so it is taken as level with them, which narrows the chemical potentials' range or fixes them.", "When neutral it costs about nothing, so it mixes freely with the host."]}, "run_times": {"this_property": ["Our DFT code, r²SCAN single point, 2 runs (5 atoms): 9 s (64 k-points) and 10 s (338 k-points) on 4 vCPUs.", "Our DFT code, r²SCAN single point with band energies, 4 runs (5 atoms): from 8 s (144 k-points, bands at 14 k-points) to 15 s (144 k-points, bands at 88 k-points) on 4 vCPUs, summing to 39 s.", "Our DFT code, HSE06 single point with band energies (5 atoms, 100 k-points, bands at 9 k-points): 97 s on 16 vCPUs (AMD EPYC).", "Our DFT code, r²SCAN DFPT permittivity and Born charges with their ground state (5 atoms, 50 k-points): 2.5 min on 4 vCPUs (AMD EPYC).", "Our DFT code, r²SCAN DFPT Γ-point phonons with their ground state (5 atoms, 50 k-points): 6.8 min on 4 vCPUs (Intel Xeon 6975P-C).", "pydefect, finite-size charge corrections, 12 runs: 2 to 3 s each on 4 vCPUs (Intel Xeon), summing to 35 s.", "Its runs, timed or not, include those on the perfect crystal, and any on an element, but not those behind its hull of competing phases."]}}